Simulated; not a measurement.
{"formula": "La2CoO4", "space_group": "I4/mmm", "property": "effective masses", "method": {"name": "r²SCAN+U without spin–orbit coupling or phonons, as the bare bands' conductivity masses, averaged over each edge's carriers at 300 K", "program": "The DFT code and BoltzTraP2 26.3.1", "known_error": "We have no test on magnets, whose masses depend strongly on the functional and the U."}, "notes": ["A carrier's mass is the harmonic mean over directions.", "The distance to the next band is the least at one k-point, among the states within 0.1 eV of the edge.", "The moments are held in their order, which a real crystal may have lost at 300 K. Another order, even of nearly the same energy, can halve or double a heavy mass.", "Values are capped at 50 mₑ. A heavier mass is only rough, and the interpolation's noise can make it far too light.", "These masses can depend strongly on the U, and with the same U two codes differed by a quarter in one of our tests. Real carriers in such a crystal may hop as small polarons, which are left out.", "The remaining notes are on the crystal's structure and ground state.", "A real form can lie above another if it is made at high pressure or temperature. DFT can also misrank two forms, as r²SCAN puts rutile above anatase, and hcp Co above bcc.", "In our tests on oxides, the gap in r²SCAN with a U missed measured ones by 0.5 eV on average, and was about as often too wide as too narrow.", "r²SCAN+U can choose the wrong magnetic order, or give one to a crystal that really has none."], "caution": "Some of these results are doubtful; see the notes after them.", "structure": {"cell": {"a": 3.885, "c": 12.712}, "sites": [["La", "4e", 0, 0, 0.3623], ["Co", "2a", 0, 0, 0], ["O", "4c", 0, 0.5, 0], ["O", "4e", 0, 0, 0.1811]], "relaxed_in": "r²SCAN+U (U = 2.3 eV on Co)", "starting_structure": "a calculated one from the Materials Project"}, "values": {"electron_mass_mₑ": 0.58, "electron_masses_by_direction_mₑ": {"in the ab plane": 0.52, "along c": 0.8}, "electron_density_of_states_mass_mₑ": 0.59, "effective_density_of_conduction_states_at_300_K_per_cm3": 1.1e+19, "distance_to_the_next_conduction_band_of_its_spin_eV": 1.18, "hole_mass_mₑ": 0.99, "hole_masses_by_direction_mₑ": {"in the ab plane": 0.66, "along c": "over 50"}, "hole_density_of_states_mass_mₑ": 3.0, "effective_density_of_valence_states_at_300_K_per_cm3": 1.3e+20, "distance_to_the_next_valence_band_of_its_spin_eV": 0.33}, "ground_state": {"method": "r²SCAN+U", "program": "dft", "energy_above_hull_meV_per_atom": 26, "magnetic_order": "antiferromagnetic"}, "notes_on_the_results": {"notes": ["Holes: 0.66 mₑ in the ab plane and 100 along c, with a harmonic mean of 0.99. Their density-of-states mass, with all bands and valleys, is 3.00 mₑ. At the edge's own wavevector, the next band of its spin lies 0.49 eV lower. Among the states within 0.1 eV of the edge, that vertical distance falls to about 0.33 eV.", "HSE06 puts a band edge in another valley, so the masses may differ from these.", "The magnetic cell is twice as large as the crystal's primitive cell. That folds the bands, so the next band can be the same one, brought from another wavevector.", "The remaining notes are on the crystal's structure and ground state.", "Another structure of this formula, one from the Materials Project in space group Cmce, lies 13 meV per atom below the crystal."]}, "run_times": {"this_property": ["r²SCAN+U single point with band energies, 5 runs (14 atoms, 200 k-points, spin-polarised): from 16 s (bands at 62 k-points) to 40 s (bands at 320 k-points) on 16 vCPUs (AMD EPYC), summing to 2.5 min.", "BoltzTraP2, band interpolation and Boltzmann transport (14 atoms, 8 bands, 561 irreducible k-points): 8 s on 4 vCPUs (AMD EPYC).", "Together these used 41 vCPU-minutes."]}}